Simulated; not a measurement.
{"fragment": "SiSiSi", "formula": "Si3", "face": "Mo(321)", "about": "Part of a survey of atoms and small clusters of C, B, Si and P, some with N or O, which a precursor or co-reactant might leave in the thermal atomic layer deposition of Mo on itself. The slab was cut from the crystal at rev-vdW-DF2's lattice (a = 3.149 Å), and is 8.2 Å thick, with its lowest 45% of atoms held. It has narrow (110) terraces, between close-packed steps. In rev-vdW-DF2's tests of this slab with Cl, CO and an adatom, a finer k-mesh than the energies' moved an energy of adsorption by up to 0.02 eV (0.9%), a wider cell (where the site was the same) by 0.010 eV (0.5%), and more held layers by 0.007 eV (0.4%), where the percentages are of those energies' mean size.", "method": "Plane-wave PAW DFT. rev-vdW-DF2 made the structures and vibrations, from starts that learned potentials proposed, and r²SCAN+rVV10, optB88-vdW and RPBE are single points on those structures. optB88-vdW is close kin to rev-vdW-DF2, so their agreement shows little, and RPBE has no dispersion, so it binds large fragments too weakly. A star marks what is adsorbed. Each fragment is alone in its cell on a clean face, where a film that grows is crowded and rough. Energies are electronic, with no zero-point energy unless they say so. The slab is Mo66, with its lowest 30 atoms held, in a cell of 1.11 nm² by 22.5 Å, with a dipole correction. Its k-mesh is 2×2 shifted for structures and 3×3 for energies, which are extrapolated from a Gaussian smearing of 0.2 eV. Each energy had a search for lower electronic states. rev-vdW-DF2's also tested for a magnet, and the other methods have spin only where it found one. Free molecules and solids were relaxed in rev-vdW-DF2 too, in cells and meshes of their own, and each method has one cutoff for them and the slab. Atoms count as bonded within 1.22 times the sum of their covalent radii plus 0.1 Å, and hollows of different stacking aren't told apart. Wavenumbers are with the slab held still, so by the reduced mass the stretch of a bond to one of its atoms is too low, by up to about half where that atom is much the lighter.", "search": "The learned potential PET-MAD relaxed 112 starts, which were made by docking it at random sites. It then tried 64 changes to the lowest. Another learned potential relaxed 144 more starts. DFT relaxed 2 of the proposed structures.", "known_errors": ["Against 9 binding energies of H, O and small molecules on Ru, Rh and Ir, derived from measurements, the mean absolute error was 0.33 eV (29% of the mean size) in rev-vdW-DF2, 0.49 (43%) in r²SCAN+rVV10, 0.33 (29%) in optB88-vdW and 0.29 (25%) in RPBE. In rev-vdW-DF2, all of them were too strong. RPBE's error is mostly that of NH₃ and two alkanes, which it binds too weakly or not at all. In rev-vdW-DF2, 7 differences between them of over 0.2 eV (0.61 on average) were 25% off, and 100% had the right sign. So rev-vdW-DF2 missed our pass mark (0.2 eV and 25%, with differences under 50% off and 85% right in sign). Trends between faces are barely tested. No measured case had a halogen, a precursor or a large ligand, or was on Mo or a compound.", "No measured case had B, Si, P, a bare cluster or a C–C scission, and the error in an energy of formation grows with each atom.", "A random 75 early fragments were searched again, about three times as hard and from another seed. In rev-vdW-DF2 that found a state over 0.1 eV lower (3% of a mean formation energy) in 6 of them, by at most 0.8 eV. The larger ones among them had had about 50 to 65 starts on PET-MAD, where later ones have 112."], "first_starts_that_became_something_else_on_PET-MAD": {"Si2* + Si*": 22, "cyclo[SiSiSi]*": 7, "3 Si*": 2}, "formation_energy_eV": {"reaction": "3 SiH4(g) → SiSiSi* + 6 H2(g)", "rev-vdW-DF2": -5.14, "r²SCAN+rVV10": -5.44, "optB88-vdW": -4.58, "RPBE": -4.31, "range": "1.13 eV, 23% of their mean size (0.86 eV without RPBE)", "signs": "agree"}, "formation_energy_per_atom_eV": {"rev-vdW-DF2": -1.71, "r²SCAN+rVV10": -1.81, "optB88-vdW": -1.53, "RPBE": -1.44}, "in_rev-vdW-DF2": {"bonded": "Si to 6 Mo (×3)", "bonds_to_the_slab_Å": {"Si1–Mo(s)": [2.53, 2.58, 2.62, 2.82, 3.0, 3.02], "Si2–Mo(s)": [2.54, 2.61, 2.64, 2.95, 2.97, 3.07], "Si3–Mo(s)": [2.52, 2.57, 2.6, 2.94, 3.02, 3.06]}, "own_bonds_Å": {"Si1–Si2": 2.88, "Si2–Si3": 2.61}, "bader_charge_e": -1.03, "bader_charges_e": {"Si1": -0.35, "Si2": -0.29, "Si3": -0.4}, "work_function_eV": {"clean": 4.45, "with_it": 4.67}, "d_band_centre_of_the_bonded_atoms_when_clean_eV": -0.2, "largest_move_of_a_slab_atom_Å": 0.14, "wavenumbers_cm-1": "131 135 203 231 239 250 271 276 280", "poses_and_their_eV_above_it_on_the_structures_mesh": [["Si to 6 Mo (×3)", 0.0], ["Si to 6 Mo (×2); Si to 3 Mo", 1.01]], "structure_Å": "Si1 0.00 0.00 0.71; Si2 -2.10 1.98 0.78; Si3 -4.02 3.75 0.73; Mo(s) 1.03 -1.55 -1.41; Mo(s) -1.03 0.34 -1.58; Mo(s) -0.02 2.69 -0.61; Mo(s) 2.01 0.88 -0.65; Mo(s) -2.92 -0.43 0.08; Mo(s) -0.98 -2.35 0.05; Mo(s) -3.03 2.21 -1.57; Mo(s) -1.99 4.56 -0.63; Mo(s) -4.93 1.40 0.06; Mo(s) -5.02 4.08 -1.56; Mo(s) -4.03 6.42 -0.67; Mo(s) -6.95 3.28 0.03"}, "doubts": ["Some of these results are doubtful; see the notes after them."], "notes_on_the_results": {"doubts": ["It has Si and Si 2.88 Å apart, well beyond a single bond, so they're neighbours with at most a weak bond, and parting them may be no more than a hop."]}, "run_times": ["a search for a fragment's poses with the learned potential PET-MAD (69 atoms): 334 s on 16 vCPUs (Intel Xeon).", "relaxations with a learned potential, and not DFT (69 atoms): 18 s on one shared H100.", "rev-vdW-DF2 relaxation of a slab, 3 runs (66 to 69 atoms): 29 to 90 s each on 16 vCPUs (AMD EPYC, Intel Xeon).", "rev-vdW-DF2 single point on a slab, with a search for lower electronic states, 3 runs (66 to 69 atoms): 15 to 1,154 s each on 16 vCPUs (AMD EPYC, Intel Xeon).", "r²SCAN+rVV10 single point on a slab, with a search for lower electronic states, 2 runs (66 to 69 atoms): 109 to 138 s each on 16 vCPUs (AMD EPYC).", "optB88-vdW single point on a slab, with a search for lower electronic states, 2 runs (66 to 69 atoms): 31 to 42 s each on 16 vCPUs (AMD EPYC).", "RPBE single point on a slab, with a search for lower electronic states, 2 runs (66 to 69 atoms): 29 to 162 s each on 16 vCPUs (AMD EPYC, Intel Xeon).", "rev-vdW-DF2 force constants of an adsorbate by finite differences in the DFT code (69 atoms): 215 s on 16 vCPUs (AMD EPYC)."]}